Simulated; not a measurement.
{"formula": "PdGaCrO6", "space_group": "P4_2nm", "property": "band gap", "method": {"name": "HSE06, without phonons or spin–orbit coupling", "program": "dft", "known_error": "In our tests on 44 magnetic insulators of 3d metals, HSE06 missed the measured gap, mostly an edge of absorption, by 0.7 eV on average, and was usually too wide."}, "notes": ["HSE06 can hold up moments and open a false gap in a compound that is really a metal, as many with one d electron or a mixed valence are.", "The remaining notes are on the crystal's structure and ground state.", "r²SCAN can choose the wrong magnetic order, or give one to a crystal that really has none."], "structure": {"cell": {"a": 4.47, "c": 8.937}, "sites": [["Pd", "2a", 0, 0, 0], ["Ga", "2a", 0, 0, 0.3323], ["Cr", "2a", 0, 0, 0.665], ["O", "4c", 0.1887, 0.1887, 0.5045], ["O", "4c", 0.1906, 0.1906, 0.8234], ["O", "4c", 0.2038, 0.2038, 0.1689]], "relaxed_in": "r²SCAN", "starting_structure": "a calculated one from the Alexandria database"}, "values": {"band_gap_eV": 0.95, "gap_type": "direct", "valence_top_at": "M", "conduction_bottom_at": "M", "least_direct_gap_eV": 0.95}, "ground_state": {"method": "r²SCAN", "program": "dft", "energy_above_hull_meV_per_atom": 70, "band_gap_eV": 0.12, "magnetic_order": "antiferromagnetic"}, "run_times": {"this_property": ["HSE06 single point with band energies, 2 runs (18 atoms, 75 k-points, bands at 5 k-points, spin-polarised): 84 s to 1.8 min each on 16 vCPUs (AMD EPYC).", "PBEsol+U single point, 4 runs (18 atoms, 18 k-points, spin-polarised): 16 to 19 s each on 4 vCPUs (AMD EPYC), summing to 68 s.", "PBEsol+U search for the lowest filling of the orbitals (18 atoms, 18 k-points, spin-polarised, light settings): 50 s on 4 vCPUs (AMD EPYC).", "HSE06 single point with band energies (18 atoms, 75 k-points, bands at 5 k-points, spin-polarised): 4.8 min on 16 vCPUs (AMD EPYC).", "Together these used 2.3 vCPU-hours."]}}